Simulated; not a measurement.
{"formula": "BiB3O6", "space_group": "C2", "property": "relaxed structure and ground state", "method": {"name": "PBE", "program": "dft", "in_general": "The crystal is relaxed with density functional theory in a plane-wave PAW code, using PBE, a GGA functional, with spin. DFT starts from a learned potential's guess (PET-MAD or PET-OMat) where that lies near the starting structure, and from the starting structure too where the guess goes far. A few collinear magnetic orders are tried wherever a moment survives, and the relaxation keeps the starting symmetry unless such an order lowers it. All this is at 0 K, for perfectly ordered crystals, without zero-point energy, spin–orbit coupling, a Hubbard U or long-range dispersion forces.", "caveats": ["Spin–orbit coupling, which is left out, may narrow this gap. In our tests on 266 insulators with bismuth, pooled over methods from PBE and r²SCAN to hybrids and G₀W₀, it took 0.45 eV off the gap in the median, and up to 1.7."]}, "structure": {"cell": {"a": 6.887, "b": 5.577, "c": 6.697, "beta": 105.04}, "sites": [["Bi", "2a", 0, 0, 0], ["B", "2b", 0, 0.7678, 0.5], ["B", "4c", 0.2516, 0.598, 0.3063], ["O", "4c", 0.0945, 0.9266, 0.6811], ["O", "4c", 0.1552, 0.6154, 0.4565], ["O", "4c", 0.2171, 0.725, 0.1234]], "relaxed_in": "PBE", "starting_structure": "a measured one from the Crystallography Open Database", "before_relaxation": {"space_group": "C2", "cell": {"a": 7.116, "b": 4.993, "c": 6.508, "beta": 105.62}, "sites": [["Bi", "2a", 0, 0, 0], ["B", "2b", 0, 0.709, 0.5], ["B", "4c", 0.248, 0.556, 0.306], ["O", "4c", 0.092, 0.885, 0.684], ["O", "4c", 0.146, 0.541, 0.451], ["O", "4c", 0.208, 0.706, 0.124]]}}, "values": {"volume_Å3_per_atom": 12.42, "density_g_per_cm3": 4.51, "formation_energy_eV_per_atom": -2.143, "band_gap_eV": 3.97, "least_direct_gap_eV": 4.26, "magnetic_order": "none"}, "measured": ["Measured at an unlisted temperature: a = 7.116 Å, b = 4.993 Å, c = 6.508 Å and β = 105.62° (Acta Crystallographica C 40, 343, 1984; COD 2018871). The relaxed volume is 11.6% larger. In the measured cell, the relaxed fractional coordinates put every atom within 0.21 Å of its measured place."], "notes_on_the_results": {"notes": ["Relaxed BiB₃O₆: space group C2, 10 atoms in the primitive cell, 12.42 Å³ per atom, 4.51 g/cm³", "Neighbours: Bi has 6 O (2 at 2.15, 2 at 2.42 and 2 at 2.62 Å, the nearest two 89° apart). B1 has 4 O (2 at 1.45 and 2 at 1.51 Å). B2 has 3 O (1 at 1.34, 1 at 1.38 and 1 at 1.41 Å). O1 has 2 B at 1.41 and 1.51 Å (127° apart) and 1 Bi at 2.42 Å. O2 has 2 B at 1.34 and 1.45 Å (136° apart). O3 has 1 B at 1.38 Å and 2 Bi at 2.15 and 2.62 Å.", "Formation energy: −2.143 eV per atom, from rhombohedral Bi (space group R-3m), α-rhombohedral B (space group R-3m) and O₂ molecules.", "Magnetism: no moments survive from a start with parallel spins.", "Band gap (PBE): 3.97 eV, indirect, from a point near k = (0.96, 0, −0.24) to the zone-boundary point k = (0, 0, 0.5). The least direct gap is 4.26 eV, at the zone-boundary point k = (1, 0, 0). Spin–orbit coupling, which is left out, may narrow this gap. In our tests on 266 insulators with bismuth, pooled over methods from PBE and r²SCAN to hybrids and G₀W₀, it took 0.45 eV off the gap in the median, and up to 1.7. Here k is in the reciprocal axes of the conventional cell."]}, "run_times": {"this_calculation": ["PBE single point, 2 runs (10 atoms): 8 s (324 k-points) and 10 s (96 k-points, spin-polarised) on 4 vCPUs (AMD EPYC).", "PBE relaxation, 2 runs (10 atoms): 6 s (75 k-points, 2 steps) and 54 s (96 k-points, 16 steps) on 4 vCPUs (AMD EPYC).", "PBE single point with band energies, 3 runs (10 atoms, 75 k-points): from 3 s (bands at 10 k-points) to 18 s (bands at 145 k-points) on 4 vCPUs, summing to 26 s.", "Together these used 6.9 vCPU-minutes."]}}